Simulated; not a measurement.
{"formula": "La3PdPt3", "space_group": "Imm2", "property": "electric field gradients and quadrupole couplings", "method": {"name": "r²SCAN", "program": "our DFT code", "known_error": "These runs use's own PAW data, which differ from the ground state's."}, "notes": ["The gradients are for atoms at rest. Vzz is the tensor's principal value of largest size. A coupling is the size of eQVzz/h, for the isotope's tabulated quadrupole moment Q (Stone, IAEA, INDC(NDS)-0833, 2021). A site's number counts its element's sites in the structure's order.", "Spin–orbit coupling is left out, which can move the gradients at and beside Pt. In our tests it moved some heavy elements' by next to nothing, and Bi's in Bi₂Se₃ by over half.", "At La1, La2, La3 and Pd, a coarser mesh of k-points may change the gradient by up to a quarter, or by 0.04 × 10²¹ V/m² where it is small."], "caution": "Some of these results are doubtful; see the notes after them.", "values": {"sites": {"La1": {"Vzz_1e21_V_per_m2": -3.37, "asymmetry": 0.09, "isotope": "139La", "quadrupole_coupling_size_MHz": 16.8, "highest_NQR_line_MHz": 3.59}, "La2": {"Vzz_1e21_V_per_m2": -1.66, "asymmetry": 0.96, "isotope": "139La", "quadrupole_coupling_size_MHz": 8.29, "highest_NQR_line_MHz": 1.6}, "La3": {"Vzz_1e21_V_per_m2": 7.77, "asymmetry": 0.35, "isotope": "139La", "quadrupole_coupling_size_MHz": 38.7, "highest_NQR_line_MHz": 8.19}, "Pd": {"Vzz_1e21_V_per_m2": 11.7, "asymmetry": 0.52, "isotope": "105Pd", "quadrupole_coupling_size_MHz": 187, "highest_NQR_line_MHz": 53.7}, "Pt1": {"Vzz_1e21_V_per_m2": 26.8, "asymmetry": 0.71, "Vzz_axis": "along a"}, "Pt2": {"Vzz_1e21_V_per_m2": 23.8, "asymmetry": 1.0}, "Pt3": {"Vzz_1e21_V_per_m2": 28.5, "asymmetry": 0.69, "Vzz_axis": "along a"}}}, "structure": {"cell": {"a": 4.021, "b": 4.259, "c": 19.925}, "sites": [["La", "2a", 0, 0, 0], ["La", "2a", 0, 0, 0.3683], ["La", "2b", 0, 0.5, 0.1804], ["Pd", "2b", 0, 0.5, 0.7521], ["Pt", "2a", 0, 0, 0.5253], ["Pt", "2a", 0, 0, 0.8429], ["Pt", "2b", 0, 0.5, 0.6194]], "relaxed_in": "r²SCAN", "starting_structure": "a calculated one from the Alexandria database"}, "ground_state": {"method": "r²SCAN", "program": "our DFT code", "energy_above_hull_meV_per_atom": 33, "magnetic_order": "none"}, "notes_on_the_results": {"notes": ["By Löwdin's projections in our DFT code, Pt1's d orbitals hold 9.02 electrons, and dxy + dx²−y² − (dxz + dyz)/2 − dz² is −0.01, with z along the axis of Vzz; Pt2's d orbitals hold 9.03 electrons, and dxy + dx²−y² − (dxz + dyz)/2 − dz² is −0.01, with z along the axis of Vzz; Pt3's d orbitals hold 9.08 electrons, and dxy + dx²−y² − (dxz + dyz)/2 − dz² is −0.01, with z along the axis of Vzz. These counts move charge from anions to cations, so they compare only between sites with like neighbours, and to about 0.03 electron. A positive imbalance makes Vzz more positive, but uneven p orbitals, which aren't counted, often outweigh it.", "The gradient at Pd, Pt1, Pt2 and Pt3 is what is left of large parts that cancel. In our repeats of gradients over 0.3 × 10²¹ V/m² that passed our other checks, our DFT code's and VASP's sizes differed by over a quarter at 3 of 36 sites of Pd.", "We haven't compared a gradient at Pt1, Pt2 and Pt3 with measurement, so the known error doesn't cover it.", "Where the asymmetry is near 1, Vzz's sign and axis say little."]}, "run_times": {"this_property": ["Our DFT code, r²SCAN single point with electric field gradients (7 atoms, 2,352 k-points): 2.9 min on 4 vCPUs (Intel Xeon).", "Our DFT code, r²SCAN single point with electric field gradients on a coarser k-mesh as a check (7 atoms, 1,152 k-points): 2.7 min on 4 vCPUs (Intel Xeon).", "Our DFT code, r²SCAN single point (7 atoms, 560 k-points): 41 s on 4 vCPUs (AMD EPYC).", "Together these used 25 vCPU-minutes."]}}